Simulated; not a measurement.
{"formula": "K3(SeO4)F", "space_group": "I4/mcm", "property": "point defect", "of": {"defect": "Sr on K's site", "site": ["K", "8h", 0.1875, 0.6875, 0]}, "method": {"name": "r²SCAN supercell at one k-point, searched from several starting structures in PBEsol, corrected for its size, and set against HSE06's band edges", "program": "VASP 6.6.1, with our DFT code for the band edges and the permittivity, and pydefect 0.10.1 for the correction"}, "notes": ["The remaining notes are on the crystal's structure and ground state.", "The gap in r²SCAN is typically 20 to 30% too narrow, by our tests."], "caution": "Some of these results are doubtful; see the notes after them.", "structure": {"cell": {"a": 7.282, "c": 11.429}, "sites": [["K", "4a", 0, 0, 0.25], ["K", "8h", 0.1875, 0.6875, 0], ["Se", "4b", 0, 0.5, 0.25], ["O", "16l", 0.1286, 0.6286, 0.3356], ["F", "4c", 0, 0, 0]], "relaxed_in": "r²SCAN", "starting_structure": "a calculated one from the Materials Project"}, "values": {"host_band_gap_eV": 6.21, "stable_charges": null, "transition_levels": [{"charges": "+1/0", "above_valence_band_eV": null, "below_conduction_band_eV": null}, {"charges": "0/-1", "above_valence_band_eV": null, "below_conduction_band_eV": null}], "formation_energy_with_fermi_level_at_valence_band_top_eV": {"+1": -3.33, "0": null, "-1": 6.7}, "formation_energy_with_fermi_level_in_mid_gap_eV": null, "growth_for_these_energies": {"favours_the_defect": "most", "chemical_potentials_from_elements_at_0_K_eV": {"Sr": -4.74, "K": -1.86}, "in_equilibrium_with": ["solid K₂SeO₄ from the Materials Project", "solid SrF₂ from the Materials Project", "solid SrO from the Materials Project", "solid K₂SeO₃ (structure by analogy)"]}, "unpaired_electrons": {"+1": 0, "0": 1, "-1": 0}}, "ground_state": {"method": "r²SCAN", "program": "our DFT code", "energy_above_hull_meV_per_atom": 0, "magnetic_order": "none"}, "notes_on_the_results": {"notes": ["Charges from +1 to −1 were calculated, in a supercell of 72 atoms whose images lie 10.3 Å apart. There, at one mean-value k-point, away from Γ, VASP relaxed 14 defect structures with PBEsol, and then, with r²SCAN, the best at each charge that the defect held. A relaxation stops, often at its first step in the second functional, once it is predicted to gain under 4 meV more in the first or 8 meV in the second, and that gain is counted. One that runs out of steps may have up to 50 meV left. The size correction (after Kumagai and Oba) uses a static permittivity of 6.5 to 8.8 by axis. Of two sites it is on the one that is lowest at a charge of +1, by 0.09 eV in PBEsol. Its other charges were started only there, and on another site its levels may differ.", "Aligned by the mean electrostatic potential, HSE06's valence-band top lies 0.85 eV below r²SCAN's, and its conduction-band bottom 0.42 eV above r²SCAN's, whose gap is 4.94 eV with the supercell's settings. Unless it is said below, a deep level stays put while those edges move, so its depth changes by that edge's shift.", "The charges' crossing (+1/−1) lies 5.01 eV above the valence-band top.", "At a charge of +1, it has 2 F at 2.43 Å and 6 O at 2.53 to 2.78 Å, where K had 2 F at 2.65 Å and 6 O at 2.67 to 3.00 Å. At a charge of −1, it has 6 O at 2.27 to 2.85 Å and 2 F at 2.55 Å, where K had 2 F at 2.65 Å and 6 O at 2.67 to 3.00 Å, and one O atom has moved 0.8 Å towards the defect's site. At a charge of 0 the defect has the localised electron. 29% of its orbital is on one O, with 40% in all on three more O and 24% on one Se nearby. The first O's bond to Se, of 1.65 Å, lengthens by 0.14 Å, and its 5 bonds to K, of 2.85 to 3.21 Å, change by between −0.48 and +0.25 Å. The O moves 0.48 Å relative to those neighbours. Another bond of 1.66 Å, between one O and one Se, lengthens by 0.16 Å.", "The following capture's numbers are only for information, and aren't settled, since the energy of one of its two charges isn't. At a charge of 0 the defect can capture a hole from the valence-band top, which frees 3.89 eV. The atoms then move, by 4.3 amu^½ Å in mass-weighted distance, and give 2.53 eV to phonons, so the emission peaks at 1.36 eV. Of that relaxation, 0.49 eV is the correction for the cell's size, mostly for the ions' polarisation beyond it. The motion and its forces are only those within the cell. By the forces that set off that motion, the phonons' mean energy is 49 meV, and so the Huang–Rhys factor is 52. That makes the band 0.82 eV wide at half its height in the cold, and 0.96 eV at 300 K. The two states' parabolas cross 0.18 eV up, which is the classical barrier to capture without light. Any error in HSE06's gap passes into these energies.", "At a charge of 0 the electron is loosely trapped. In our tests such ones came out up to 1.1 eV deeper than in HSE06, so that charge's energy and levels aren't settled. That charge may be the lowest in mid-gap, so the energy there isn't settled.", "These numbers aren't settled, and are only for information. The charges that came out stable are +1, 0 and −1. With the Fermi level at the valence-band top, the formation energy came out at 0.56 eV at a charge of 0. A localised carrier's energy is from an orbital of the distorted cell without it, and moves with its band edge from r²SCAN to HSE06. Counted from the valence-band top, the runs put the level (+1/0) at 3.89 eV and the level (0/−1) at 6.13 eV. In mid-gap the formation energy came out at −0.22 eV.", "F₂ and O₂ are taken as no richer than at 1000 K and 1 bar, and all else is at 0 K. With the Fermi level less than 3.33 eV above the valence-band top its energy is below zero, so it would form until it had pushed the Fermi level back.", "Only the nearest neighbours are listed, so longer bonds may be left out. HSE06 often makes so wide a gap too narrow, by a few tenths of an eV or, in the widest, by over 2 eV, so levels may lie further from one edge or both than is given, and one just inside the true gap may be missed. The edges' error also passes into the formation energies of charged states, and of those with a shallow or localised carrier."], "on_the_method": {"known_error": "Twenty donors' levels were 0.15 eV from measured ones on average, but the seven deeper than 0.1 eV were 0.4 off and the worst 1.4; formation energies were 0.5 eV off for Schottky and Frenkel pairs, nearly all in halides, and a like calculation of neutral oxygen vacancies was 0.8 eV off."}}, "run_times": {"this_property": ["Our DFT code, r²SCAN single point (18 atoms, 32 k-points): 11 s on 4 vCPUs (Intel Xeon).", "Our DFT code, HSE06 single point (18 atoms, 16 k-points): 21 s on 16 vCPUs (Intel Xeon).", "Our DFT code, r²SCAN single point with band energies (18 atoms, 75 k-points, bands at 4 k-points): 14 s on 4 vCPUs (Intel Xeon).", "Our DFT code, r²SCAN DFPT Γ-point phonons, permittivity and Born charges with their ground state (18 atoms, 32 k-points, further k-points of its own for the field's response): 17 s on 16 vCPUs (AMD EPYC).", "pydefect, finite-size charge corrections, 21 runs: 2 to 3 s each on 4 vCPUs, summing to 50 s.", "Its runs, timed or not, include those on the perfect crystal, and any on an element, but not those behind its hull of competing phases."]}}